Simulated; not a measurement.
{"formula": "Dy2Be2GeO7", "space_group": "P-42_1m", "property": "relaxed structure and formation energy", "method": {"name": "r²SCAN", "program": "our DFT code", "known_error": "On compounds of trivalent lanthanides with 4f in the core in our tests, it missed measured volumes by 1.5% and five formation enthalpies by 0.1 eV per atom on average. Its competing phases and elements may have used any of our builds. Put on one zero, their energies agreed within 0.13 meV per atom in nine of ten, but about one magnetic run in fifty ended in another state."}, "notes": ["A learned potential took the relaxation's first steps, and DFT finished it. No distortion of lower symmetry was looked for, except any that an order of spins or orbitals brings, so the crystal may be unstable against one.", "The hull is built from a list of measured and predicted phases of these elements, in the same method. Most of those were relaxed by a learned potential and then loosely by DFT, which in a few left the potential's cell as it was.", "A label such as O1 counts that element's sites, in the structure's order.", "Our list of phases has no other structure of this formula, so none was compared.", "Dy is calculated as trivalent, with its 4f electrons held in the core, so their moment and levels are left out. Its PAW file is pslibrary's, regenerated with an added f projector that was set by agreement with VASP.", "Holding 4f in the core leaves false steps in formation energy from one lanthanide to the next. In our tests against measurement, and relative to La₂O₃, the sesquioxides in plain r²SCAN are bound too weakly by 0.4 eV for each Pr, 0.25 for Nd and 0.1 for Sm, and too strongly by up to 0.1 for Tb to Er and 0.2 for Tm. Gd's and Lu's, with 4f in the valence, are 0.15 and 0.2 too weak on that scale. The steps are smaller in alloys. The energy above the hull mostly cancels these steps. A frozen 4f shell overstates the lanthanides' contraction. In our r²SCAN tests against measured cells, insulators' volumes were typically 2% too large with Pr or Nd and 1 to 2% too small with Dy to Tm, against 0.5% too large with Y, La or Lu.", "The gap in r²SCAN is usually too narrow, but the 4f levels that are left out, above all Pr's and Tb's, can really lie inside a wide gap, and make the real one narrower still."], "structure": {"cell": {"a": 7.382, "c": 4.777}, "sites": [["Dy", "4e", 0.1582, 0.6582, 0.4945], ["Be", "4e", 0.3648, 0.8648, 0.0479], ["Ge", "2a", 0, 0, 0], ["O", "2c", 0, 0.5, 0.8145], ["O", "4e", 0.3578, 0.8578, 0.7177], ["O", "8f", 0.0811, 0.1712, 0.7832]], "relaxed_in": "r²SCAN", "before_relaxation": {"source": "a measured one from the Crystallography Open Database", "space_group": "P-42_1m", "cell": {"a": 7.428, "c": 4.809}, "sites": [["Dy", "4e", 0.1593, 0.6593, 0.4955], ["Be", "4e", 0.362, 0.862, 0.053], ["Ge", "2a", 0, 0, 0], ["O", "2c", 0, 0.5, 0.815], ["O", "4e", 0.359, 0.859, 0.726], ["O", "8f", 0.082, 0.17, 0.793]]}}, "values": {"formation_energy_eV_per_atom": -3.15, "energy_above_hull_meV_per_atom": 0, "band_gap_eV": 5.29, "gap_is_direct": true, "least_direct_gap_eV": 5.29, "density_g_per_cm3": 6.73, "volume_Å3_per_atom": 10.85, "magnetic_order_without_4f_moments": "none", "dimensions_of_bonding": 3, "is_polar": false, "nearest_neighbours_Å": {"Be–O": 1.56, "Ge–O": 1.74, "Dy–O": 2.25}, "neighbours": {"Dy": "8 O at 2.25 to 2.57 Å", "Be": "4 O (1 at 1.56, 1 at 1.58 and 2 at 1.69 Å) [BeO₄ tetrahedron, angles 100 to 118°]", "Ge": "4 O at 1.74 Å [GeO₄ tetrahedron]", "O1": "2 Be at 1.56 Å (130° apart) and 2 Dy at 2.25 Å", "O2": "1 Be at 1.58 Å and 3 Dy (1 at 2.34 and 2 at 2.44 Å)", "O3": "1 Be at 1.69 Å, 1 Ge at 1.74 Å and 2 Dy at 2.34 and 2.57 Å"}, "shortest_distances_of_other_pairs_Å": {"Be–Be": 2.82, "Be–Ge": 2.88, "Dy–Be": 3.03, "Dy–Dy": 3.3, "Dy–Ge": 3.65}, "lowest_mixture_of_other_formulas": [{"formula": "Dy4GeO8", "space_group": "Pnma", "share_of_atoms": 0.361, "formation_energy_eV_per_atom": -3.484, "structure_is_by_analogy": true}, {"formula": "BeO", "space_group": "P6_3mc", "share_of_atoms": 0.333, "formation_energy_eV_per_atom": -2.978, "structure_is_from": "the Materials Project"}, {"formula": "Dy2Ge2O7", "space_group": "Fd-3m", "share_of_atoms": 0.306, "formation_energy_eV_per_atom": -2.874, "structure_is_from": "the Materials Project"}], "energy_above_that_mixture_meV_per_atom": -21}, "measured": ["Measured at an unlisted temperature: a = 7.428 Å and c = 4.809 Å (Ochi et al., Journal of the Ceramic Association Japan, 1983; COD 1536221). The relaxed volume is 1.9% smaller. In the measured cell, the relaxed fractional coordinates put every atom within 0.05 Å of its measured place.", "The measured magnetic order is antiferromagnetic, by magnetisation and heat capacity, at low temperature (Pula et al., Physical Review B, 2026). The calculation holds the 4f electrons of Dy in the core, and so leaves out their moments.", "The measured Néel temperature is about 1 K, by magnetometry and heat capacity, on a powder (Pula et al., arXiv:2505.04868, 2025). The calculation holds the 4f electrons of Dy in the core, and so leaves out their moments.", "The measured effective moment of the f ion is 10.89 μB, from a high-temperature Curie–Weiss fit, on a powder (Pula et al., arXiv:2505.04868, 2025).", "A real order can be non-collinear, or repeat over a longer distance than any of the few arrangements that are calculated.", "Measured: volume 11.06 Å³/atom (diffraction)."], "notes_on_the_results": {"notes": ["Through its 8 O, Dy shares a face with 1 Dy, edges with 4 Dy and 3 Be, and corners with 3 Be and 4 Ge. Through its 4 O, Be shares edges with 3 Dy, and corners with 3 Dy, 1 Be (Be–O–Be 130°) and 2 Ge. Through its 4 O, Ge shares corners with 8 Dy and 4 Be.", "The formation energy is relative to hcp Dy (taken without spin, though weak 5d moments would lower that metal by about 20 meV per atom in r²SCAN with 4f frozen), hcp Be, diamond Ge and O₂ molecules.", "The relaxed crystal is itself among the listed phases, one from the Materials Project, and the Materials Project or the COD lists a sample in its space group.", "No moments survive from a start with parallel spins.", "The band gap is direct, at Γ."]}, "run_times": {"relaxation_and_ground_state": ["The learned potential PET-OMat, first guess at the structure, which DFT may not use (24 atoms): 11 s on 4 vCPUs (AMD EPYC).", "Our DFT code, r²SCAN single point, 2 runs (24 atoms): 23 s (45 k-points, spin-polarised) and 28 s (144 k-points) on 4 vCPUs (AMD EPYC).", "Our DFT code, r²SCAN relaxation (24 atoms, 45 k-points, 5 steps): 22 s on 4 vCPUs (AMD EPYC).", "Our DFT code, r²SCAN single point with band energies (24 atoms, 45 k-points, bands at 33 k-points): 8 s on 16 vCPUs (AMD EPYC).", "Our DFT code, r²SCAN single point with band energies (24 atoms, 45 k-points, bands at 6 k-points): 15 s on 4 vCPUs (AMD EPYC).", "Together these used 8.7 vCPU-minutes."]}}